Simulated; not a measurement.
{"formula": "C13H11NOS", "space_group": "P2_1", "property": "band gap", "method": {"name": "HSE06, without phonons or spin–orbit coupling, but for the values that name the coupling", "program": "dft", "known_error": "In our tests on crystals of molecules or rare-gas atoms, HSE06's gap was 2 to 4.6 eV narrower than our G₀W₀'s and 3.8 narrower than one measured band gap, though 0.3 above one edge of absorption."}, "notes": ["HSE06's band edges were sought on its k-mesh, at points where the ground state's bands lie at or near their edges, and where its own levels pointed to a narrower gap. So a place that symmetry doesn't fix is usually taken from those bands, and is only rough.", "Coordinates of k are in the reciprocal axes of the conventional cell."], "structure": {"cell": {"a": 5.668, "b": 8.423, "c": 10.851, "beta": 96.18}, "sites": [["C", "2a", 0.0076, 0, 0.163], ["C", "2a", 0.0555, 0.7734, 0.7031], ["C", "2a", 0.0941, 0.8687, 0.0861], ["C", "2a", 0.1305, 0.2689, 0.2224], ["C", "2a", 0.1484, 0.7095, 0.153], ["C", "2a", 0.1776, 0.5072, 0.7644], ["C", "2a", 0.1576, 0.1307, 0.1563], ["C", "2a", 0.2082, 0.6452, 0.6966], ["C", "2a", 0.3123, 0.9428, 0.0372], ["C", "2a", 0.3275, 0.1655, 0.602], ["C", "2a", 0.3322, 0.718, 0.2628], ["C", "2a", 0.4263, 0.2845, 0.5389], ["C", "2a", 0.4655, 0.1274, 0.7153], ["H", "2a", 0.0339, 0.345, 0.9949], ["H", "2a", -0.0197, 0.6634, 0.1798], ["H", "2a", 0.0799, 0.8786, 0.6484], ["H", "2a", 0.1595, 0.1111, 0.5688], ["H", "2a", 0.2105, 0.625, 0.0869], ["H", "2a", 0.2508, 0.3681, 0.2173], ["H", "2a", 0.295, 0.4067, 0.7586], ["H", "2a", 0.3512, 0.6515, 0.638], ["H", "2a", 0.3587, 0.3389, 0.4522], ["H", "2a", 0.4188, 0.0376, 0.7801], ["H", "2a", 0.457, 0.1746, 0.0578], ["O", "2a", 0.4486, 0.8785, 0.9718], ["N", "2a", 0.33, 0.0951, 0.078], ["S", "2a", 0.3135, 0.85, 0.3836]], "relaxed_in": "r²SCAN+rVV10", "starting_structure": "a measured one from the Crystallography Open Database"}, "values": {"band_gap_eV": 4.43, "gap_type": "indirect, but nearly direct", "valence_top_at": "near k = (0.28, 0, 0)", "conduction_bottom_at": "zone-boundary point k = (0.5, 0, −0.5)", "least_direct_gap_eV": 4.45, "least_direct_gap_at": "zone-boundary point k = (0.5, 0, 0)", "band_gap_with_spin_orbit_eV": 4.43}, "ground_state": {"method": "r²SCAN+rVV10", "program": "dft", "energy_above_hull_meV_per_atom": 172, "band_gap_eV": 3.64, "magnetic_order": "none"}, "notes_on_the_results": {"notes": ["Spin–orbit coupling doesn't change the gap in r²SCAN on this structure, and so is taken not to change HSE06's."]}, "run_times": {"this_property": ["HSE06 single point with band energies (54 atoms, 18 k-points, bands at 7 k-points): 26 s on 16 vCPUs (AMD EPYC).", "r²SCAN single point, 2 runs (54 atoms): 13 s (24 k-points) and 28 s (90 k-points) on 16 vCPUs (Intel Xeon).", "r²SCAN single point with band energies, 2 runs (54 atoms, 24 k-points): 20 s (bands at 76 k-points) and 34 s (bands at 40 k-points) on 16 vCPUs.", "r²SCAN+SOC single point with band energies (54 atoms, 24 k-points, with a search for the band edges over many further k-points): 68 s on 16 vCPUs (AMD EPYC).", "Together these used 50 vCPU-minutes.", "Of these, the runs added for a study of the band edges with spin–orbit coupling (methods run: r²SCAN, r²SCAN+SOC) used 43 vCPU-minutes.", "A calculation may also rest on runs that weren't added for it."]}}